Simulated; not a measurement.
{"formula": "BaDyIO6", "space_group": "P312", "property": "relaxed structure and formation energy", "method": {"name": "r²SCAN", "program": "our DFT code", "known_error": "On compounds of trivalent lanthanides with 4f in the core in our tests, it missed measured volumes by 1.5% and five formation enthalpies by 0.1 eV per atom on average. Its competing phases and elements may have used any of our builds. Put on one zero, their energies agreed within 0.13 meV per atom in nine of ten, but about one magnetic run in fifty ended in another state."}, "notes": ["A learned potential took the relaxation's first steps, and DFT finished it. No distortion of lower symmetry was looked for, except any that an order of spins or orbitals brings, so the crystal may be unstable against one.", "The values with spin–orbit coupling rest on a further run, with no atom moved. All the others leave it out. In our tests on six compounds, our DFT code and VASP differed by 0.01 eV per atom on average in the coupling's effect on the formation energy.", "The hull is built from a list of measured and predicted phases of these elements, in the same method. Most of those were relaxed by a learned potential and then loosely by DFT, which in a few left the potential's cell as it was.", "Our list of phases has no other structure of this formula, so none was compared.", "Dy is calculated as trivalent, with its 4f electrons held in the core, so their moment and levels are left out. Its PAW file is pslibrary's, regenerated with an added f projector that was set by agreement with VASP.", "Holding 4f in the core leaves false steps in formation energy from one lanthanide to the next. In our tests against measurement, and relative to La₂O₃, the sesquioxides in plain r²SCAN are bound too weakly by 0.4 eV for each Pr, 0.25 for Nd and 0.1 for Sm, and too strongly by up to 0.1 for Tb to Er and 0.2 for Tm. Gd's and Lu's, with 4f in the valence, are 0.15 and 0.2 too weak on that scale. The steps are smaller in alloys. The energy above the hull mostly cancels these steps. A frozen 4f shell overstates the lanthanides' contraction. In our r²SCAN tests against measured cells, insulators' volumes were typically 2% too large with Pr or Nd and 1 to 2% too small with Dy to Tm, against 0.5% too large with Y, La or Lu.", "The gap in r²SCAN is usually too narrow, but the 4f levels that are left out, above all Pr's and Tb's, can really lie inside a wide gap, and make the real one narrower still.", "Its values with spin–orbit coupling are our DFT code's without it, plus the changes that VASP finds in r²SCAN, since our DFT code can't add it with our PAW files that hold 4f electrons in the core."], "values": {"formation_energy_eV_per_atom": -2.078, "energy_above_hull_meV_per_atom": 0, "band_gap_eV": 2.96, "gap_is_direct": true, "least_direct_gap_eV": 2.96, "density_g_per_cm3": 5.72, "volume_Å3_per_atom": 16.86, "magnetic_order_without_4f_moments": "none", "formation_energy_with_spin_orbit_eV_per_atom": -2.067, "band_gap_with_spin_orbit_eV": 2.95, "least_direct_gap_with_spin_orbit_eV": 2.95, "dimensions_of_bonding": 3, "is_polar": false, "nearest_neighbours_Å": {"I–O": 1.89, "Dy–O": 2.26, "Ba–O": 2.72}, "neighbours": {"Ba": "6 O at 2.72 Å [BaO₆ octahedron, angles 86 to 102°]", "Dy": "6 O at 2.26 Å", "I": "6 O at 1.89 Å [IO₆ octahedron, angles 86 to 94°]", "O": "1 I at 1.89 Å, 1 Dy at 2.26 Å and 1 Ba at 2.72 Å"}, "lowest_mixture_of_other_formulas": [{"formula": "Ba5I2O12", "space_group": "Pnma", "share_of_atoms": 0.422, "formation_energy_eV_per_atom": -2.07, "structure_is_from": "the Materials Project"}, {"formula": "DyO(IO3)", "space_group": "Pca2_1", "share_of_atoms": 0.347, "formation_energy_eV_per_atom": -1.897, "structure_is_by_analogy": true}, {"formula": "Dy6IO12", "space_group": "R-3", "share_of_atoms": 0.169, "formation_energy_eV_per_atom": -3.202, "structure_is_from": "Alexandria"}, {"formula": "O2", "space_group": "C2/m", "share_of_atoms": 0.062, "formation_energy_eV_per_atom": -0.028, "structure_is_from": "the Materials Project"}], "energy_above_that_mixture_meV_per_atom": -4}, "structure": {"cell": {"a": 5.626, "c": 5.535}, "sites": [["Ba", "1a", 0, 0, 0], ["Dy", "1d", "1/3", "2/3", 0.5], ["I", "1f", "2/3", "1/3", 0.5], ["O", "6l", 0.4017, 0.0487, 0.6952]], "relaxed_in": "r²SCAN", "before_relaxation": {"source": "a calculated one from the Alexandria database", "space_group": "P312", "cell": {"a": 5.68, "c": 5.61}, "sites": [["Ba", "1a", 0, 0, 0], ["Dy", "1d", "1/3", "2/3", 0.5], ["I", "1f", "2/3", "1/3", 0.5], ["O", "6l", 0.4017, 0.047, 0.6953]]}}, "notes_on_the_results": {"notes": ["Through its 6 O, Ba shares corners with 6 Dy and 6 I. Through its 6 O, Dy shares edges with 3 I, and corners with 6 Ba. Through its 6 O, I shares edges with 3 Dy, and corners with 6 Ba.", "The formation energy is relative to bcc Ba, hcp Dy (taken without spin, though weak 5d moments would lower that metal by about 20 meV per atom in r²SCAN with 4f frozen), solid I₂ and O₂ molecules.", "The relaxed crystal is itself among the listed phases, one from Alexandria.", "No moments survive from a start with parallel spins.", "The band gap is direct, at Γ.", "In VASP's r²SCAN, the gap with spin–orbit coupling is 2.94 eV, against 2.95 eV without it."]}, "run_times": {"relaxation_and_ground_state": ["The learned potential PET-OMat, first guess at the structure, which DFT may not use (9 atoms): 9 s on 4 vCPUs (Intel Xeon).", "Our DFT code, r²SCAN single point, 2 runs (9 atoms): 12 s (4×4×4 k-mesh, spin-polarised) and 22 s (7×7×7 k-mesh) on 4 vCPUs (Intel Xeon).", "Our DFT code, r²SCAN relaxation (9 atoms, 4×4×4 k-mesh, 4 steps): 16 s on 4 vCPUs (Intel Xeon).", "Our DFT code, r²SCAN single point with band energies, 2 runs (9 atoms, 4×4×4 k-mesh): 9 s (bands at 3 k-points) and 22 s (bands at 65 k-points) on 4 vCPUs (Intel Xeon)."]}}